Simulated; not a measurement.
{"formula": "Na3PO2S2", "space_group": "Pbca", "property": "electric field gradients and quadrupole couplings", "method": {"name": "r²SCAN", "program": "dft", "known_error": "In our tests on 74 crystals, 83 quadrupole couplings of various elements lay typically 10% from the measured ones, and within 25% four times in five, though small ones can be far off."}, "notes": ["The gradients are for atoms at rest. Vzz is the tensor's principal value of largest size. A coupling is the size of eQVzz/h, for the isotope's tabulated quadrupole moment Q (Stone, IAEA, INDC(NDS)-0833, 2021). A site's number counts its element's sites in the structure's order.", "The remaining notes are on the crystal's structure and ground state.", "The gap in r²SCAN is typically 20 to 30% too narrow, by our tests."], "caution": "Some of these results are doubtful; see the notes after them.", "values": {"sites": {"Na1": {"Vzz_1e21_V_per_m2": -1.17, "asymmetry": 0.98, "isotope": "23Na", "quadrupole_coupling_size_MHz": 2.94, "highest_NQR_line_MHz": 1.69}, "Na2": {"Vzz_1e21_V_per_m2": -0.89, "asymmetry": 0.5, "Vzz_axis": "towards a neighbouring O", "isotope": "23Na", "quadrupole_coupling_size_MHz": 2.23, "highest_NQR_line_MHz": 1.16}, "Na3": {"Vzz_1e21_V_per_m2": -0.77, "asymmetry": 0.64, "Vzz_axis": "at 24° to its shortest bond (to O)", "isotope": "23Na", "quadrupole_coupling_size_MHz": 1.94, "highest_NQR_line_MHz": 1.04}, "P": {"Vzz_1e21_V_per_m2": 2.75, "asymmetry": 0.83}, "O1": {"Vzz_1e21_V_per_m2": 8.65, "asymmetry": 0.08, "isotope": "17O", "quadrupole_coupling_size_MHz": 5.36, "highest_NQR_line_MHz": 1.6}, "O2": {"Vzz_1e21_V_per_m2": 8.63, "asymmetry": 0.1, "isotope": "17O", "quadrupole_coupling_size_MHz": 5.34, "highest_NQR_line_MHz": 1.6}, "S1": {"Vzz_1e21_V_per_m2": 17.0, "asymmetry": 0.05, "isotope": "33S", "quadrupole_coupling_size_MHz": 28.6, "highest_NQR_line_MHz": 14.3}, "S2": {"Vzz_1e21_V_per_m2": 16.7, "asymmetry": 0.05, "isotope": "33S", "quadrupole_coupling_size_MHz": 28.1, "highest_NQR_line_MHz": 14.1}}}, "structure": {"cell": {"a": 5.843, "b": 17.423, "c": 11.295}, "sites": [["Na", "8c", 0.1445, 0.0561, 0.1709], ["Na", "8c", 0.1906, 0.7378, 0.1196], ["Na", "8c", 0.2333, 0.5915, 0.8772], ["P", "8c", 0.1726, 0.11, 0.4408], ["O", "8c", 0.0883, 0.6157, 0.0618], ["O", "8c", 0.2387, 0.5423, 0.3679], ["S", "8c", 0.1871, 0.71, 0.3753], ["S", "8c", 0.2265, 0.6, 0.6168]], "relaxed_in": "r²SCAN", "starting_structure": "a measured one from the Crystallography Open Database"}, "ground_state": {"method": "r²SCAN", "program": "dft", "energy_above_hull_meV_per_atom": 4, "magnetic_order": "none"}, "notes_on_the_results": {"notes": ["Where the asymmetry is near 1, Vzz's sign and axis say little."]}, "run_times": {"this_property": ["r²SCAN single point with electric field gradients (64 atoms, 40 k-points): 21 s on 16 vCPUs (AMD EPYC)."]}}